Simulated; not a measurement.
{"formula": "LiZn(CO3)(OH)", "space_group": "Pmn2_1", "property": "point defect", "of": {"defect": "interstitial Zn"}, "method": {"name": "r²SCAN supercell at one k-point, searched from several starting structures in PBEsol, corrected for its size, and set against HSE06's band edges", "program": "VASP 6.6.1, with our DFT code for the band edges and the permittivity, and pydefect 0.10.1 for the correction"}, "notes": ["Charges from +2 to −2 were calculated, in a supercell of 96 atoms whose images lie 10.6 Å apart. There, at one mean-value k-point, away from Γ, VASP relaxed eleven defect structures with PBEsol, and then, with r²SCAN, the best at each charge that the defect held. A relaxation stops, often at its first step in the second functional, once it is predicted to gain under 4 meV more in the first or 8 meV in the second, and that gain is counted. One that runs out of steps may have up to 50 meV left. The size correction (after Kumagai and Oba) uses a static permittivity of 4.6 to 7.7 by axis.", "The remaining notes are on the crystal's structure and ground state.", "The gap in r²SCAN is typically 20 to 30% too narrow, by our tests."], "values": {"host_band_gap_eV": 5.92, "stable_charges": [2, 0, -2], "further_charges_may_be_stable": true, "transition_levels": [{"charges": "+2/0", "above_valence_band_eV": 3.55, "below_conduction_band_eV": 2.37}, {"charges": "0/-2", "above_valence_band_eV": 5.11, "below_conduction_band_eV": 0.81}], "formation_energy_with_fermi_level_at_valence_band_top_eV": {"+2": -2.74, "+1": 1.23, "0": 4.36, "-1": 9.5, "-2": 14.59}, "formation_energy_with_fermi_level_in_mid_gap_eV": 3.19, "growth_for_these_energies": {"favours_the_defect": "most", "chemical_potentials_from_elements_at_0_K_eV": {"Zn": -1.45}, "in_equilibrium_with": ["H₂ gas at 1000 K and 1 bar", "solid Li₂CO₃ from the Materials Project", "solid ZnCO₃ from the Materials Project", "solid ZnO from the Materials Project"]}, "opposite_growth": {"chemical_potentials_from_elements_at_0_K_eV": {"Zn": -2.28}, "in_equilibrium_with": ["O₂ gas at 1000 K and 1 bar", "solid Li₂CO₃ from the Materials Project", "solid ZnCO₃ from the Materials Project", "solid H₂O from the Materials Project"], "adds_to_formation_energy_eV": 0.83}, "capture_of_a_carrier": {"charge_before": 0, "captures": "hole", "zero_phonon_line_eV": 3.13, "relaxation_energy_eV": 1.5, "mean_phonon_energy_meV": 63, "huang_rhys_factor": 23.9, "classical_barrier_to_nonradiative_capture_eV": 0.44, "emission_peak_if_radiative_eV": 1.63, "emission_width_at_300_K_eV": 0.79}}, "structure": {"cell": {"a": 3.305, "b": 5.292, "c": 9.531}, "sites": [["Li", "2a", 0, 0.1668, 0], ["Zn", "2a", 0, 0.4295, 0.338], ["H", "2a", 0, 0.6283, 0.029], ["C", "2a", 0, 0.9413, 0.2715], ["O", "2a", 0, 0.1485, 0.1996], ["O", "2a", 0, 0.5258, 0.9436], ["O", "2a", 0, 0.728, 0.2079], ["O", "2a", 0, 0.9549, 0.4061]], "relaxed_in": "r²SCAN", "starting_structure": "a calculated one from the Open Quantum Materials Database"}, "ground_state": {"method": "r²SCAN", "program": "our DFT code", "energy_above_hull_meV_per_atom": 0, "magnetic_order": "none"}, "notes_on_the_results": {"notes": ["Aligned by the mean electrostatic potential, HSE06's valence-band top lies 0.94 eV below r²SCAN's, and its conduction-band bottom 0.46 eV above r²SCAN's, whose gap is 4.52 eV with the supercell's settings. Unless it is said below, a deep level stays put while those edges move, so its depth changes by that edge's shift.", "The level (+2/0) takes more than one electron at once (negative U), and there the charge +1 lies 0.42 eV higher. The level (0/−2) takes more than one electron at once, but there the charge −1 lies 0.02 eV higher, so near that a negative U isn't shown.", "At a charge of +2, it has 5 O at 1.90 to 2.28 Å, and 2 Li atoms have moved 1.3 to 1.4 Å away from it. At a charge of 0, it has 2 H at 2.36 Å, 6 O at 2.53 to 2.81 Å, 3 Zn at 2.58 to 2.83 Å, 2 Li at 2.82 Å and 2 C at 3.29 Å. At a charge of −2, it has 2 O at 2.25 to 2.28 Å, 2 H at 2.45 to 2.70 Å, 3 Zn at 2.47 to 2.68 Å and 1 Li at 2.68 Å, and one H atom has moved 1.8 Å away from it.", "From its element at 0 K, whatever else that would form, it costs 1.45 eV less.", "At a charge of 0 the defect can capture a hole from the valence-band top, which frees 3.13 eV. The atoms then move, by 4.4 amu^½ Å in mass-weighted distance, and give 1.50 eV to phonons, so the emission peaks at 1.63 eV. Of that relaxation, 0.43 eV is the correction for the cell's size, mostly for the ions' polarisation beyond it. The motion and its forces are only those within the cell. By the forces that set off that motion, the phonons' mean energy is 63 meV, and so the Huang–Rhys factor is 24. That makes the band 0.72 eV wide at half its height in the cold, and 0.79 eV at 300 K. The two states' parabolas cross 0.44 eV up, which is the classical barrier to capture without light. Any error in HSE06's gap passes into these energies. This capture is at the level (+1/0), 3.13 eV above the valence-band top and 2.79 eV below the conduction-band bottom. That isn't among the levels above, since the state at a charge of +1 misses being stable by 0.42 eV where it comes nearest. In that state, with one unpaired electron and 54% of the atoms' spin on one Zn, it has 4 O at 2.09 to 2.51 Å and 2 H at 2.31 Å. Stiff modes rule the phonons' mean energy, so the Huang–Rhys factor is a lower bound. The hole is taken from its band's edge, though by this method it first traps itself in this crystal, by 0.85 eV, which would lower the zero-phonon line by as much. In our tests in GaN, this method's emission peaks were 0.15 to 0.9 eV too low.", "H₂ and O₂ are taken as no richer than at 1000 K and 1 bar, and all else is at 0 K. With the Fermi level less than 1.37 eV above the valence-band top its energy is below zero, so it would form until it had pushed the Fermi level back.", "Each charge's spin was chosen at a k-point that splits degenerate levels, and in PBEsol unless another came close there, so a higher one may be the true one. Only its likeliest places were calculated, so a lower one may have been missed. Only the nearest neighbours are listed, so longer bonds may be left out. HSE06 often makes so wide a gap too narrow, by a few tenths of an eV or, in the widest, by over 2 eV, so levels may lie further from one edge or both than is given, and one just inside the true gap may be missed. The edges' error also passes into the formation energies of charged states, and of those with a shallow or localised carrier."], "on_the_method": {"known_error": "This sort of defect wasn't checked systematically, but donors' levels deeper than 0.1 eV were 0.4 eV from measured ones on average, and anion vacancies' 0.6 eV; formation energies were 0.5 eV off for Schottky and Frenkel pairs, nearly all in halides, and a like calculation of neutral oxygen vacancies was 0.8 eV off."}}, "run_times": {"this_property": ["Our DFT code, r²SCAN single point (16 atoms, 60 k-points): 9 s on 4 vCPUs (Intel Xeon).", "Our DFT code, HSE06 single point with band energies (16 atoms, 30 k-points, bands at 3 k-points): 36 s on 16 vCPUs (AMD EPYC).", "Our DFT code, r²SCAN single point with band energies (16 atoms, 150 k-points, bands at 4 k-points): 14 s on 4 vCPUs (Intel Xeon).", "Our DFT code, r²SCAN DFPT Γ-point phonons, permittivity and Born charges with their ground state (16 atoms, 60 k-points, further k-points of its own for the field's response): 35 s on 16 vCPUs (AMD EPYC).", "pydefect, finite-size charge corrections, 16 runs: 2 to 3 s each on 4 vCPUs, summing to 38 s.", "Its runs, timed or not, include those on the perfect crystal, and any on an element, but not those behind its hull of competing phases."]}}